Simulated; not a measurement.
{"formula": "MnB4", "space_group": "Pnnm", "property": "the elastic constants, and the bulk, shear and Young's moduli, in a hybrid", "method": {"name": "small strains in a hybrid, starting from the crystal as relaxed in r²SCAN0", "program": "dft", "run_in": "r²SCAN0", "in_general": "The crystal is strained slightly along each independent direction, in the hybrid that relaxed it and its own magnetic order. Each cell's atoms are relaxed on a coarse k-mesh, and r²SCAN's change of stress on a fine one corrects for that, except in a magnetic or correlated insulator, or where a strain nearly closes r²SCAN's gap. The moduli are Hill's means at 0 K. The DFT code relaxes the crystal and each strained cell's atoms, and gives the stresses. Our own scripts combine them and fit the constants.", "caveats": ["Those differ slightly, which adds to the error of any difference between the runs, and can by itself fail a check."]}, "caution": "Some of these results are doubtful; see the notes after them.", "structure": {"cell": {"a": 4.548, "b": 5.319, "c": 2.925}, "sites": [["Mn", "2a", 0, 0, 0], ["B", "4g", 0.165, 0.3738, 0], ["B", "4g", 0.2381, 0.6863, 0]], "relaxed_in": "r²SCAN0", "starting_structure": "a calculated one from the Materials Project"}, "values": {"bulk_modulus_in_GPa": 287, "shear_modulus_in_GPa": 286, "Young's_modulus_in_GPa": 645}, "notes_on_the_results": {"notes": ["The DFT code strained the relaxed crystal in r²SCAN0. Its largest moment is 1.01 μB. Its stresses are corrected for a coarse k-mesh by runs of r²SCAN. r²SCAN has next to no gap there, so a second coarse mesh checks that correction. With unscreened exchange a metal's shear constants may be further off. HSE06 is poor for d metals. In a magnetic alloy or element, r²SCAN0 has several states of the d orbitals, and one of lower symmetry may lie below this one. In our tests in HSE06 one did in four of eight such metals, by 0.04 to 0.21 eV per atom.", "Elastic constants in GPa (atoms relaxed under strains of about 2%, x along a and y in the plane of a and b, averaged over magnetic domains): C₁₁ = 593, C₁₂ = 77.0, C₁₃ = 97.7, C₂₂ = 978, C₂₃ = 80.7, C₃₃ = 563, C₄₄ = 268, C₅₅ = 280, C₆₆ = 281.", "A polycrystal, by Hill's mean: bulk modulus 287 GPa, shear modulus 286 GPa, Young's modulus 645 GPa, Poisson's ratio 0.13.", "With 144 k-points on the coarse mesh in place of 96, the bulk and shear moduli are 287 and 287 GPa, and single strains' stiffnesses move by up to 2%.", "Held at r²SCAN0's lattice and not its own, and with its atoms relaxed, r²SCAN gives a bulk modulus of 300 GPa and a shear modulus of 274 GPa."], "on_the_method": {"caveats": ["The DFT code strained the relaxed crystal in r²SCAN0. Its largest moment is 1.01 μB. Its stresses are corrected for a coarse k-mesh by runs of r²SCAN.", "With 144 k-points on the coarse mesh in place of 96, the bulk and shear moduli are 287 and 287 GPa, and single strains' stiffnesses move by up to 2%.", "r²SCAN has next to no gap there, so a second coarse mesh checks that correction. With unscreened exchange a metal's shear constants may be further off. HSE06 is poor for d metals. In a magnetic alloy or element, r²SCAN0 has several states of the d orbitals, and one of lower symmetry may lie below this one. In our tests in HSE06 one did in four of eight such metals, by 0.04 to 0.21 eV per atom."]}}, "run_times": {"this_calculation": ["r²SCAN relaxation in a fixed cell for the elastic constants, 18 runs (20 atoms, 11×11×11 k-mesh, spin-polarised): from 3.9 min (4 steps) to 13 min (5 steps) on 16 vCPUs, summing to 2.1 h.", "r²SCAN0 relaxation in a fixed cell for the elastic constants, 9 runs (20 atoms, 96 k-points, spin-polarised): from 14 min to 27 min (both of those: 5 steps) on 16 vCPUs, summing to 2.8 h.", "r²SCAN single point for the elastic constants, 34 runs (20 atoms, spin-polarised): from 5 s (96 k-points) to 28 s (144 k-points) on 16 vCPUs, summing to 7.4 min.", "r²SCAN single point for the elastic constants, 18 runs (20 atoms, 11×11×11 k-mesh, spin-polarised): 98 s to 5.2 min each on 16 vCPUs, summing to 53 min.", "r²SCAN0 single point for the elastic constants, 8 runs (20 atoms, 144 k-points, spin-polarised): 10 to 16 min each on 16 vCPUs, summing to 1.7 h.", "Together these used 121 vCPU-hours."]}}